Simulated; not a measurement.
{"material": "amorphous SiO₂/largely crystalline HfO₂ with an oxide layer of 50% Mg and 50% Tm, at 3.6×10¹⁴ cations/cm²", "family": "thinner and thicker dipole layers between amorphous silica and largely crystalline hafnia", "design": {"dopant": "Mg", "codopant": "Tm", "share": 50, "cations": 4}, "added_cations_1e14_per_cm2": {"Mg": 1.81, "Tm": 1.81}, "method": "Learned potentials made this structure. NEP89 quenched the two films, and PET-MAD relaxed them, and then, with every mass set to 25 u, melted the middle of the stack at 5000 K, held it at 3200 K for 4.5 ps, cooled it to 1400 K in 9 ps and then to 100 K, and relaxed it. r²SCAN in our DFT code at 500 eV (PAW, Γ point, dipole correction) then relaxed it for up to 12 steps, towards 0.12 eV/Å. Atoms tagged 0 stayed where the potentials put them, and those tagged 2 moved as one body. The undoped stacks' and crystalline oxides' values were calculated beforehand in our DFT code, with the same PAW files. A threshold shift is the vacuum step of a blank, which is the same stack with a layer of HfO₂, less this stack's. The learned potential is poor for open 4f shells, so it melted Lu in place of Tm, and only the DFT relaxation tells the two apart. There Tm is trivalent, with its 4f electrons held in the core, so their levels are left out of the gap. The blank's layer has as many cations as this one. What HSE06 adds to the blank is taken from a blank with eight. No cell was tested for whether bonds still join the silica to the hafnia.", "check_against_measurements": "At this dose the method failed its check. With La, Al and Y, mean shifts from the blank were 0.165 V off, where predicting no shift gives 0.166, though the three came out in the measured order. From the stack with no layer, which wasn't the check's zero, they were 0.05 V off. The measured values were interpolated or scaled from other doses, and the other elements and quantities are unchecked at this one. Measured with Mg alone, in other stacks: −0.2 V (Ritzenthaler et al., ICICDT 2015) and −0.5 V (Sato et al., VLSI Symposium 2008), both at unknown doses. No measured shift was compared for Tm.", "limits": "There is no silicon channel, gate metal or fixed charge, and the layer was put at the interface by hand. The potentials have no explicit long-range electrostatics. PET-MAD's energies favour large dipoles more than r²SCAN's do, so it probably exaggerates differences between layers. The slab's free faces can set its gap. The melt's height is fixed by an assumed volume for each oxide, which the added thickness mostly repeats.", "note": "This is one small glass. Its step scatters from glass to glass by 0.6 to 1.2 V, depending on the layer, so only the mean of many is a prediction. A state's shares are as our DFT code divides it among the atoms, and another division would give other shares.", "caution": "Some of these results are doubtful; see the notes after them.", "zero_of_the_shifts": "The blank only adds HfO₂ to HfO₂, which should shift nothing, yet its vacuum step lies 0.21 ± 0.05 V from that of the stack with no layer, for an unknown cause. So the zero of these shifts is unsure by about that much, and those from the blank were mostly more negative than the measured ones.", "threshold_shift_of_all_cells_V": {"mean": -0.26, "standard_error": 0.084, "cells": 127, "mean_from_the_stack_with_no_layer": -0.047}, "r2SCAN": {"vacuum_step_hafnia_less_silica_eV": -1.398, "slab_gap_eV": 3.76, "highest_filled_state_shares": {"O": 0.95, "Si": 0.03, "Hf": 0.0, "Tm": 0.01, "Mg": 0.02}, "lowest_empty_state_shares": {"O": 0.41, "Si": 0.0, "Hf": 0.58, "Tm": 0.0, "Mg": 0.0}, "threshold_shift_V": -0.24, "largest_force_left_eV_per_angstrom": 0.065, "dopants": {"Mg": {"effective_coordination_number": 4.55, "oxygen_bond_angstrom": 2.047, "share_of_its_oxygens_on_Si": 0.56, "share_of_its_oxygens_on_Hf": 0.78}, "Tm": {"effective_coordination_number": 4.35, "oxygen_bond_angstrom": 2.14, "share_of_its_oxygens_on_Si": 0.67, "share_of_its_oxygens_on_Hf": 0.67}}, "Si_O_Si_bridges": 42, "oxygens_on_one_Si": 12, "O_O_bonds": 0}, "HSE06_on_that_structure": {"vacuum_step_hafnia_less_silica_eV": -1.512, "slab_gap_eV": 4.856}, "structure_from_the_learned_potentials": {"cell_angstrom": [10.5, 10.5, 28.0], "elements": "O O Si O Si O Si O O O O Si O Si O O Si O O O O O O Si O O O O Si O O O Si Si Si O O Si O O Si O Si O O Si Si O O Si O Si Si O Si Si O O O O O O O O O O O Si O O Si Si O O Hf Hf O O O Hf Hf O O O O Hf Hf O Hf O Hf Hf O O O O O O O Hf Hf O O O O O O O O O Hf Hf O O O Hf Hf O O Hf O Hf O O O O Hf O Hf Hf O Hf Hf O O O O O Hf O Hf O O O O Tm O Mg Mg O O Tm O", "tags": "000011001110110101010000001100001000010110110011101011110100011001001010111221221112122122212111212211112111122112121222212221112221122212121221111111111", "positions_angstrom": [[2.664, 7.051, 7.712], [5.564, 3.476, 8.184], [6.219, 0.589, 7.213], [2.446, 10.055, 9.123], [6.101, 4.681, 13.228], [5.789, 1.639, 10.482], [6.163, 3.412, 6.683], [1.375, 8.033, 5.679], [6.674, 9.803, 10.376], [6.602, 6.312, 10.184], [9.458, 9.611, 11.99], [8.824, 4.387, 7.501], [5.096, 5.597, 12.309], [5.17, 2.593, 11.609], [7.292, 1.156, 8.326], [10.134, 4.384, 12.394], [5.41, 6.345, 6.19], [4.102, 6.963, 10.144], [6.736, 7.254, 5.88], [0.114, 0.201, 10.018], [0.376, 8.959, 7.931], [8.032, 5.595, 8.181], [9.531, 3.603, 8.741], [0.558, 3.048, 8.763], [3.46, 4.846, 8.762], [6.916, 9.828, 6.479], [8.968, 7.23, 10.402], [7.415, 5.444, 13.649], [0.179, 8.973, 6.332], [4.008, 6.889, 5.495], [3.392, 2.081, 8.784], [5.607, 4.732, 5.866], [0.565, 3.207, 11.888], [7.649, 8.38, 6.671], [3.836, 6.4, 8.639], [9.908, 4.815, 6.36], [5.872, 1.86, 6.216], [9.682, 0.595, 11.251], [5.21, 6.528, 7.788], [0.811, 8.335, 10.478], [8.475, 1.497, 15.703], [7.77, 8.082, 8.281], [5.373, 6.732, 11.167], [5.005, 2.022, 16.525], [9.162, 8.438, 6.033], [3.307, 0.58, 8.161], [7.834, 6.803, 9.274], [10.374, 1.701, 12.234], [7.936, 0.631, 16.985], [0.934, 4.253, 6.255], [9.644, 2.459, 16.42], [4.21, 3.451, 9.047], [7.042, 0.809, 9.92], [4.174, 9.975, 11.487], [0.962, 9.498, 9.336], [5.701, 9.62, 11.746], [0.987, 2.714, 5.633], [4.308, 3.575, 10.671], [1.383, 4.032, 7.784], [1.86, 5.415, 5.622], [4.829, 0.07, 7.909], [1.003, 3.102, 10.32], [8.366, 1.29, 10.706], [2.594, 0.757, 6.706], [7.766, 3.491, 6.701], [5.19, 4.063, 14.481], [0.278, 0.039, 5.826], [2.464, 6.873, 6.092], [5.814, 8.013, 12.011], [0.528, 1.597, 8.015], [9.962, 8.079, 11.344], [1.073, 1.298, 6.485], [10.154, 7.488, 12.838], [5.065, 3.436, 18.793], [9.203, 4.821, 17.598], [2.485, 8.641, 22.084], [1.015, 8.644, 20.69], [0.642, 0.379, 15.953], [8.986, 8.652, 20.483], [2.487, 1.639, 22.083], [7.755, 7.394, 16.722], [9.096, 0.621, 14.476], [2.358, 5.521, 14.631], [1.34, 10.392, 22.504], [4.256, 2.032, 12.87], [2.486, 5.137, 22.081], [10.403, 3.39, 20.968], [6.104, 8.345, 17.112], [7.74, 5.143, 22.068], [3.784, 6.89, 22.454], [5.149, 6.892, 20.978], [1.553, 6.505, 16.11], [3.783, 10.39, 22.459], [7.659, 3.453, 17.976], [10.398, 0.635, 18.588], [3.83, 10.465, 14.704], [8.986, 1.642, 20.486], [2.668, 0.456, 17.464], [1.018, 5.14, 20.685], [5.147, 10.391, 20.981], [1.05, 1.837, 17.386], [6.352, 10.436, 12.988], [7.439, 5.446, 16.457], [1.939, 2.661, 15.544], [3.732, 8.645, 20.498], [7.259, 2.465, 15.228], [9.06, 6.737, 18.082], [8.684, 8.054, 15.119], [1.821, 3.067, 12.919], [6.262, 8.642, 20.685], [5.15, 3.39, 20.978], [6.034, 3.787, 16.647], [4.676, 6.704, 18.882], [6.264, 1.64, 20.691], [4.993, 10.381, 18.853], [10.405, 6.892, 20.967], [4.468, 8.504, 18.162], [9.037, 6.895, 22.436], [6.594, 10.389, 22.503], [7.739, 8.643, 22.07], [8.99, 5.143, 20.483], [10.028, 9.272, 14.2], [1.339, 3.392, 22.505], [9.035, 10.394, 22.446], [3.736, 1.638, 20.497], [1.336, 10.241, 13.632], [2.301, 9.809, 15.742], [6.415, 3.338, 12.34], [7.741, 1.64, 22.074], [10.401, 10.394, 20.971], [3.784, 3.387, 22.454], [4.114, 1.635, 18.295], [8.741, 1.75, 18.458], [6.264, 5.143, 20.684], [6.594, 3.395, 22.499], [1.342, 6.889, 22.499], [1.752, 5.784, 17.909], [9.034, 3.393, 22.439], [3.45, 4.901, 18.446], [3.736, 5.137, 20.498], [3.06, 3.738, 14.38], [1.018, 1.642, 20.689], [6.596, 6.893, 22.498], [10.257, 5.446, 15.888], [10.222, 3.326, 18.704], [5.576, 1.185, 14.434], [4.352, 4.887, 16.712], [3.107, 0.178, 12.833], [0.652, 1.568, 14.276], [3.008, 8.162, 16.814], [0.891, 8.24, 15.327], [9.413, 5.706, 13.835], [2.525, 2.994, 18.284]]}, "structure_after_r2SCAN": {"cell_angstrom": [10.5, 10.5, 28.0], "elements": "O O Si O Si O Si O O O O Si O Si O O Si O O O O O O Si O O O O Si O O O Si Si Si O O Si O O Si O Si O O Si Si O O Si O Si Si O Si Si O O O O O O O O O O O Si O O Si Si O O Hf Hf O O O Hf Hf O O O O Hf Hf O Hf O Hf Hf O O O O O O O Hf Hf O O O O O O O O O Hf Hf O O O Hf Hf O O Hf O Hf O O O O Hf O Hf Hf O Hf Hf O O O O O Hf O Hf O O O O Tm O Mg Mg O O Tm O", "tags": "000011001110110101010000001100001000010110110011101011110100011001001010111221221112122122212111212211112111122112121222212221112221122212121221111111111", "positions_angstrom": [[2.664, 7.051, 7.712], [5.564, 3.476, 8.184], [6.219, 0.589, 7.213], [2.446, 10.055, 9.123], [6.279, 4.701, 13.119], [5.851, 1.607, 10.462], [6.163, 3.412, 6.683], [1.375, 8.033, 5.679], [6.725, 9.737, 10.221], [6.604, 6.292, 10.154], [9.512, 9.494, 11.927], [8.824, 4.387, 7.501], [5.159, 5.576, 12.297], [5.315, 2.618, 11.568], [7.292, 1.156, 8.326], [10.37, 4.238, 12.463], [5.41, 6.345, 6.19], [4.092, 6.947, 10.145], [6.736, 7.254, 5.88], [0.102, 0.142, 9.976], [0.376, 8.959, 7.931], [8.032, 5.595, 8.181], [9.531, 3.603, 8.741], [0.558, 3.048, 8.763], [3.46, 4.846, 8.762], [6.916, 9.828, 6.479], [9.009, 7.166, 10.348], [7.586, 5.494, 13.504], [0.179, 8.973, 6.332], [4.008, 6.889, 5.495], [3.392, 2.081, 8.784], [5.607, 4.732, 5.866], [0.749, 3.053, 11.892], [7.649, 8.38, 6.671], [3.836, 6.4, 8.639], [9.908, 4.815, 6.36], [5.872, 1.86, 6.216], [9.705, 0.502, 11.239], [5.21, 6.528, 7.788], [0.879, 8.263, 10.413], [8.602, 1.271, 15.461], [7.77, 8.082, 8.281], [5.377, 6.696, 11.137], [5.135, 1.761, 16.254], [9.162, 8.438, 6.033], [3.307, 0.58, 8.161], [7.836, 6.795, 9.257], [10.462, 1.585, 12.188], [8.007, 0.367, 16.693], [0.934, 4.253, 6.255], [9.819, 2.106, 16.208], [4.21, 3.451, 9.047], [7.092, 0.774, 9.895], [4.281, 10.01, 11.348], [0.984, 9.464, 9.321], [5.778, 9.56, 11.592], [0.987, 2.714, 5.633], [4.352, 3.544, 10.669], [1.383, 4.032, 7.784], [1.86, 5.415, 5.622], [4.829, 0.07, 7.909], [1.071, 3.054, 10.294], [8.397, 1.229, 10.72], [2.594, 0.757, 6.706], [7.766, 3.491, 6.701], [5.481, 4.052, 14.404], [0.278, 0.039, 5.826], [2.464, 6.873, 6.092], [5.814, 7.983, 11.958], [0.528, 1.597, 8.015], [10.03, 7.994, 11.266], [1.073, 1.298, 6.485], [10.297, 7.364, 12.719], [5.239, 3.115, 18.489], [9.315, 4.581, 17.563], [2.708, 8.269, 21.774], [1.238, 8.272, 20.38], [0.735, -0.032, 15.712], [9.208, 8.28, 20.173], [2.71, 1.267, 21.773], [7.941, 7.152, 16.596], [9.181, 0.409, 14.235], [2.414, 5.192, 14.45], [1.562, 10.02, 22.194], [4.511, 2.028, 12.897], [2.709, 4.765, 21.771], [10.626, 3.018, 20.658], [6.269, 8.083, 16.89], [7.962, 4.771, 21.758], [4.007, 6.518, 22.143], [5.372, 6.52, 20.668], [1.72, 6.235, 15.937], [4.006, 10.018, 22.148], [7.823, 3.126, 17.774], [10.526, 0.227, 18.324], [3.982, 10.23, 14.454], [9.209, 1.27, 20.176], [2.825, 0.12, 17.19], [1.241, 4.768, 20.375], [5.37, 10.019, 20.67], [1.202, 1.468, 17.172], [6.575, 10.311, 12.776], [7.568, 5.207, 16.379], [2.101, 2.323, 15.435], [3.954, 8.273, 20.188], [7.417, 2.303, 15.046], [9.179, 6.504, 18.017], [8.927, 7.82, 15.043], [2.019, 2.741, 12.868], [6.484, 8.271, 20.374], [5.373, 3.018, 20.667], [6.192, 3.528, 16.434], [4.877, 6.312, 18.55], [6.486, 1.268, 20.381], [5.17, 10.047, 18.56], [10.627, 6.52, 20.656], [4.62, 8.143, 17.916], [9.259, 6.523, 22.126], [6.816, 10.017, 22.192], [7.961, 8.271, 21.759], [9.212, 4.772, 20.173], [10.212, 9.103, 14.1], [1.562, 3.02, 22.194], [9.257, 10.022, 22.136], [3.958, 1.266, 20.187], [1.49, 10.046, 13.427], [2.481, 9.491, 15.457], [6.59, 3.422, 12.15], [7.964, 1.268, 21.763], [10.624, 10.022, 20.66], [4.006, 3.015, 22.143], [4.276, 1.289, 18.013], [8.888, 1.403, 18.183], [6.486, 4.771, 20.373], [6.817, 3.023, 22.189], [1.564, 6.517, 22.189], [1.906, 5.592, 17.788], [9.257, 3.021, 22.129], [3.497, 4.522, 18.207], [3.958, 4.766, 20.187], [3.334, 3.497, 14.424], [1.24, 1.271, 20.378], [6.818, 6.521, 22.187], [10.38, 5.229, 15.87], [10.399, 2.96, 18.457], [5.774, 0.871, 14.306], [4.199, 4.33, 16.38], [3.183, 0.215, 12.651], [0.818, 1.37, 14.121], [3.21, 7.844, 16.53], [1.115, 7.915, 15.054], [9.596, 5.632, 13.801], [2.653, 2.624, 18.133]]}, "notes_on_the_results": {"known_limit": "Where our DFT code holds a lanthanide's 4f shell in the core, it uses pslibrary's PAW files with an added f projector. That projector was set by agreement with VASP, so a repeat in VASP isn't wholly independent. "}, "run_times": ["melt and quench of 2 cells with the learned potential PET-MAD, 64 runs (153 atoms): 1,889 to 3,567 s each on 4 vCPUs (AMD EPYC, Intel Xeon).", "r²SCAN relaxation in our DFT code, 128 runs (153 atoms): 100 to 646 s each on 16 vCPUs (AMD EPYC, Intel Xeon).", "HSE06 single point in our DFT code, 4 runs (153 atoms): 414 to 759 s each on 16 vCPUs (AMD EPYC)."]}